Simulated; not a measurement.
{"subject": "A step of wet etching: the Ge–Ge bond of Ge(GeH₃)F₂–GeH₃, attacked in water by HF, with 3 further water molecules", "context": "The cluster is a free molecule that stands for one site of germanium, with no lattice to hold it. The etchant is met in dilute HF. Clusters and etchants are crossed systematically, so this needn't be a workable etch, and one step's rate isn't a film's etch rate.", "cluster_smiles": "[F][Ge:1]([F])([GeH3])[GeH3:2]", "etchant_smiles": "[FH:3]", "numbered_atoms": "1 is the centre, 2 leaves it, and 3 or an atom like it attacks. Protons on N, O, S and halogens are free to move, so the names are of the starting forms.", "total_charge": 0, "method": {"search": "A learned potential (OrbMol-v2), with a correction for the solvent that we fitted to DFT, searched at random for the complexes, intermediates and saddles, with protons passing directly or by way of the other molecules. It kept only paths on which the named etchant breaks the named bond, though a water may bind the centre too, and which leave the cluster's other bonds whole. So an attack by another of the molecules, on another bond or on a capping group may be faster. Most of that search ran on a quicker network that we taught to copy the potential, which then refined the lowest. All structures are closed shells, so no path by way of radicals, or of the solid's own electrons and holes, was searched.", "structures_and_vibrations": "B3LYP-D4 in PySCF, in a C-PCM continuum of water with SMD's radii (but at least 2 Å for metals), then converged the lowest candidates, followed each saddle downhill to both its ends by relaxations in short steps, and gave the vibrations, by differences of its forces. Its basis is def2-SVP on H to F, and def2-TZVP on heavier atoms without the main groups' f functions, with diffuse functions on N, chalcogens and halogens. Every structure, vibration and energy here is from DFT or beyond. ", "energies": "Final energies are single points by PySCF, in the def2-TZVPD basis with density fitting, in SMD's continuum of water at 25 °C, with SMD18's radii for Br and I and at least 2 Å for each metal. Elements past Kr have def2's scalar-relativistic core potentials, and there is no other relativity, no spin–orbit coupling and no counterpoise correction. The second continuum is C-PCM, with 1.2 times the van der Waals radii (1.32 Å for H, and at least 2.4 Å for metals) and no surface tensions. The values in a vacuum are on the same structures. There most ions with two or more negative charges don't bind their last electrons, which only the basis holds in. CCSD(T) is a composite estimate of its basis limit in a vacuum, with ωB97M-V's solvation energy added: Hartree–Fock in quadruple zeta, MP2's correlation extrapolated from triple and quadruple zeta (both by PySCF), and Psi4's DLPNO-CCSD(T) less its local MP2 in triple zeta, with its normal cut-offs, but for a tight one on pairs and looser ones on triples. The bases are jun-cc-pV(n+d)Z for H, B to F and Al to Cl, cc-pwCVnZ for the d block, and aug-cc-pwCVnZ less its highest diffuse shell for the heavier p block, with core potentials from Cu on. The d block's outer cores and the heavier p block's d shells are correlated, and other cores are frozen. On 14 small reactions of ours, the local approximation was 0.014 eV (0.6% of their mean size) from canonical CCSD(T) on average, and at most 0.04 eV (3%), and bound every complex a little too weakly.", "charges_and_bond_orders": "Charges, Wiberg's bond orders (both in intrinsic atomic orbitals) and frontier levels are ωB97M-V's in SMD. Atoms are numbered by their lines in that point's own structure, and angles are in degrees.", "free_energies": "A free energy adds to each method's energy the zero-point and thermal terms of a rigid rotor and harmonic oscillator, with Grimme's free-rotor entropy for soft modes, at 1 mol/L. Each state is the lowest arrangement that was found for it, with no symmetry number or entropy of conformers, so values are for one bond. Changes of conformer and of hydrogen bonds, the moves of protons away from an intermediate's centre or within the reactants' and products' complexes, and a metal's uptake of water are all taken to be fast.", "barriers_and_rates": "The barrier is the largest rise in free energy along the path, from the separate reactants, their complex, or any intermediate that is reached before that rise's top. B3LYP-D4, with estimated thermal terms, judges which minima off the path are so reached. But where such a minimum seemed deep enough to raise the barrier, and its way in lay within about 30 kJ/mol of that top, ωB97M-V at 25 °C settles it for all methods. Every method's barrier is along the path that is lowest by ωB97M-V, which needn't be its own lowest. Rates are Eyring's, with no tunnelling or recrossing. The continuum is that of pure water at 25 °C at every temperature, which is a rough stand-in for a hot or concentrated bath, and its own entropy is counted in the energy. Bringing molecules together costs a gas's entropy here, so a barrier from the separate reactants probably grows too fast with temperature, by roughly 15 kJ/mol in 100 K, and these rates give no reliable activation energy."}, "known_errors": "These calculations missed their check against measurements, in every method. On 31 measured rates of molecules in water, ωB97M-V's barriers are 13 kJ/mol (17%) off on average, which is over a hundredfold in rate. It orders 49 of 53 clearly different pairs of molecules' rates rightly, but its differences are about as far off as the measured ones are large. Against 19 etch rates of Si, Ge and their compounds, each taken as one site's barrier, it's 27 kJ/mol (30%) off, and orders only 16 of 21 clear pairs rightly, so it doesn't predict selectivities. Its 22 activation energies are 30 kJ/mol (51%) too low on average. No molecule tested an oxidation, fluoride's attack on Si, or any bond of Si or Ge but Si–O, and nothing tested HfO₂, ZrO₂, a low-k film or any III–V compound but AlN. For bonds of Ge, ωB97M-V rightly makes SiGe slower than Si in TMAH, but with a barrier 40 kJ/mol (46%) too high. That of Ge in H₂O₂ is 57 (83%) too high, which wrongly makes it slower than Si there, though it really etches far faster. In our own tests, three new searches in place of the one, with an earlier and less thorough way of following them up, moved 102 barriers by 4 kJ/mol (6%) on average, 13 of them by over 10, and by at most 26. Converging and vibrating the structures again in a triple-zeta basis on every atom moved 21 smaller cases' barriers by 1.2 kJ/mol (1.4%) on average, and by at most 4. The forces leave out the grid's response. Adding it, on a finer grid, moved 34 structures' free energies by 0.3 kJ/mol on average (0.4% of a typical barrier), and by at most 3.", "separate_reactants": {"about": "The zero of every level is the cluster alone at 1 mol/L, and the etchant together with its waters at 1 mol/L, each in the continuum.", "cluster": {"centre": "Ge2", "centre's_charge": 1.03, "centre's_neighbours": [{"atoms": "Ge2–Ge5", "group": "GeH₃, which leaves", "length_ang": 2.455, "bond_order": 0.93, "charge": 0.29}, {"atoms": "Ge2–F1", "group": "F", "length_ang": 1.807, "bond_order": 0.6, "charge": -0.6, "hydrogen_bonds_accepted": 0, "angle_from_the_leaving_atom": 106}, {"atoms": "Ge2–F3", "group": "F", "length_ang": 1.807, "bond_order": 0.6, "charge": -0.6, "hydrogen_bonds_accepted": 0, "angle_from_the_leaving_atom": 107}, {"atoms": "Ge2–Ge4", "group": "GeH₃", "length_ang": 2.455, "bond_order": 0.93, "charge": 0.29, "angle_from_the_leaving_atom": 129}], "highest_filled_eV": -9.364, "lowest_empty_eV": 0.844}, "etchant_with_its_waters": {"molecules": "HF + 3 H₂O", "highest_filled_eV": -11.694}}, "mechanism": "direct: no adduct of the new group was found to lie on the path", "lowest_path_found": [{"point": "the reactants' complex", "molecules": "Ge₃H₆F₂ + HF + 3 H₂O", "free_energy_at_25_C_kJ_per_mol": {"ωB97M-V": 28.1, "PBE0-D3(BJ)": 26.8, "r²SCAN-D4": 25.2, "LC-ωPBE-D3(BJ)": 30.8, "ωB97M-V in C-PCM": 35.7}, "energy_without_thermal_terms_by_ωB97M-V_kJ_per_mol": -25.4, "centre": "Ge2", "centre's_charge": 1.0, "centre's_neighbours": [{"atoms": "Ge2–Ge5", "group": "GeH₃, which leaves", "length_ang": 2.455, "bond_order": 0.93, "charge": 0.32}, {"atoms": "Ge2–F1", "group": "F", "length_ang": 1.821, "bond_order": 0.58, "charge": -0.57, "hydrogen_bonds_accepted": 1, "angle_from_the_leaving_atom": 106}, {"atoms": "Ge2–F3", "group": "F", "length_ang": 1.819, "bond_order": 0.59, "charge": -0.57, "hydrogen_bonds_accepted": 1, "angle_from_the_leaving_atom": 106}, {"atoms": "Ge2–Ge4", "group": "GeH₃", "length_ang": 2.46, "bond_order": 0.93, "charge": 0.3, "angle_from_the_leaving_atom": 131}]}, {"point": "saddle 1", "what": "Between the two ends of its descents, Ge2–F6 forms, Ge2–Ge5 breaks, H18 moves from O9 to O8 and H21 moves from F6 to O9.", "unstable_mode_per_cm": "24i", "that_mode_mostly_changes": ["Ge2–Ge5"], "free_energy_at_25_C_kJ_per_mol": {"ωB97M-V": 145.0, "PBE0-D3(BJ)": 149.5, "r²SCAN-D4": 140.2, "LC-ωPBE-D3(BJ)": 161.0, "ωB97M-V in C-PCM": 155.3}, "energy_without_thermal_terms_by_ωB97M-V_kJ_per_mol": 100.3, "centre": "Ge2", "centre's_charge": 1.45, "centre's_neighbours": [{"atoms": "Ge2–Ge5", "group": "GeH₃, which leaves", "length_ang": 3.664, "bond_order": 0.06, "charge": -0.35}, {"atoms": "Ge2–F1", "group": "F", "length_ang": 1.782, "bond_order": 0.63, "charge": -0.58, "hydrogen_bonds_accepted": 0, "angle_from_the_leaving_atom": 166}, {"atoms": "Ge2–F3", "group": "F", "length_ang": 1.768, "bond_order": 0.64, "charge": -0.57, "hydrogen_bonds_accepted": 0, "angle_from_the_leaving_atom": 69}, {"atoms": "Ge2–Ge4", "group": "GeH₃", "length_ang": 2.464, "bond_order": 0.88, "charge": 0.37, "angle_from_the_leaving_atom": 79}, {"atoms": "Ge2–F6", "group": "F", "length_ang": 1.786, "bond_order": 0.61, "charge": -0.56, "hydrogen_bonds_accepted": 1, "angle_from_the_leaving_atom": 82}], "other_changing_bonds": [{"atoms": "O8–H18", "length_ang": 1.028, "bond_order": 0.65}, {"atoms": "O9–H18", "length_ang": 1.538, "bond_order": 0.18}]}, {"point": "intermediate 1", "what": "an intermediate with the bond broken and a new group on the centre", "molecules": "Ge₂H₃F₃ + GeH₃⁻ + H₃O⁺ + 2 H₂O", "free_energy_at_25_C_kJ_per_mol": {"ωB97M-V": 137.7, "PBE0-D3(BJ)": 140.9, "r²SCAN-D4": 132.3, "LC-ωPBE-D3(BJ)": 153.4, "ωB97M-V in C-PCM": 155.9}, "energy_without_thermal_terms_by_ωB97M-V_kJ_per_mol": 93.5, "centre": "Ge2", "centre's_charge": 1.48, "centre's_neighbours": [{"atoms": "Ge2–Ge5", "group": "GeH₃, which leaves", "length_ang": 4.542, "bond_order": 0, "charge": -0.31}, {"atoms": "Ge2–F1", "group": "F", "length_ang": 1.784, "bond_order": 0.61, "charge": -0.56, "hydrogen_bonds_accepted": 1, "angle_from_the_leaving_atom": 108}, {"atoms": "Ge2–F3", "group": "F", "length_ang": 1.769, "bond_order": 0.65, "charge": -0.57, "hydrogen_bonds_accepted": 0, "angle_from_the_leaving_atom": 148}, {"atoms": "Ge2–Ge4", "group": "GeH₃", "length_ang": 2.468, "bond_order": 0.88, "charge": 0.38, "angle_from_the_leaving_atom": 63}, {"atoms": "Ge2–F6", "group": "F", "length_ang": 1.78, "bond_order": 0.62, "charge": -0.55, "hydrogen_bonds_accepted": 1, "angle_from_the_leaving_atom": 61}]}, {"point": "saddle 2", "what": "Between the two ends of its descents, H16 moves from O9 to O8 and H19 moves from O8 to Ge5.", "unstable_mode_per_cm": "538i", "that_mode_mostly_changes": ["O8–H16", "O9–H16"], "free_energy_at_25_C_kJ_per_mol": {"ωB97M-V": 145.6, "PBE0-D3(BJ)": 145.0, "r²SCAN-D4": 136.8, "LC-ωPBE-D3(BJ)": 162.7, "ωB97M-V in C-PCM": 167.3}, "energy_without_thermal_terms_by_ωB97M-V_kJ_per_mol": 102.4, "centre": "Ge2", "centre's_charge": 1.48, "centre's_neighbours": [{"atoms": "Ge2–Ge5", "group": "GeH₃, which leaves", "length_ang": 5.42, "bond_order": 0, "charge": -0.35}, {"atoms": "Ge2–F1", "group": "F", "length_ang": 1.766, "bond_order": 0.66, "charge": -0.57, "hydrogen_bonds_accepted": 0, "angle_from_the_leaving_atom": 158}, {"atoms": "Ge2–F3", "group": "F", "length_ang": 1.784, "bond_order": 0.62, "charge": -0.56, "hydrogen_bonds_accepted": 1, "angle_from_the_leaving_atom": 68}, {"atoms": "Ge2–Ge4", "group": "GeH₃", "length_ang": 2.468, "bond_order": 0.88, "charge": 0.39, "angle_from_the_leaving_atom": 56}, {"atoms": "Ge2–F6", "group": "F", "length_ang": 1.785, "bond_order": 0.61, "charge": -0.56, "hydrogen_bonds_accepted": 1, "angle_from_the_leaving_atom": 101}], "other_changing_bonds": [{"atoms": "O8–H16", "length_ang": 1.224, "bond_order": 0.41}, {"atoms": "O8–H19", "length_ang": 1.026, "bond_order": 0.67}, {"atoms": "O9–H16", "length_ang": 1.198, "bond_order": 0.43}]}, {"point": "the products' complex", "molecules": "Ge₂H₅OF₃ + GeH₄ + 2 H₂O", "free_energy_at_25_C_kJ_per_mol": {"ωB97M-V": 9.7, "PBE0-D3(BJ)": 30.2, "r²SCAN-D4": 13.6, "LC-ωPBE-D3(BJ)": 16.7, "ωB97M-V in C-PCM": 12.9}, "energy_without_thermal_terms_by_ωB97M-V_kJ_per_mol": -40.7, "centre": "Ge2", "centre's_charge": 1.45, "centre's_neighbours": [{"atoms": "Ge2–Ge5", "group": "GeH₄, which leaves", "length_ang": 4.211, "bond_order": 0, "charge": 0.39}, {"atoms": "Ge2–F1", "group": "F", "length_ang": 1.795, "bond_order": 0.59, "charge": -0.56, "hydrogen_bonds_accepted": 1}, {"atoms": "Ge2–F3", "group": "F", "length_ang": 1.828, "bond_order": 0.54, "charge": -0.62, "hydrogen_bonds_accepted": 0}, {"atoms": "Ge2–Ge4", "group": "GeH₃", "length_ang": 2.447, "bond_order": 0.9, "charge": 0.32}, {"atoms": "Ge2–F6", "group": "F", "length_ang": 1.782, "bond_order": 0.62, "charge": -0.58, "hydrogen_bonds_accepted": 0}, {"atoms": "Ge2–O7", "group": "OH₂", "length_ang": 2.194, "bond_order": 0.3, "charge": -0.72, "hydrogen_bonds_accepted": 0}]}], "barrier": {"at_25_C_kJ_per_mol": {"ωB97M-V": 145.6, "PBE0-D3(BJ)": 149.5, "r²SCAN-D4": 140.2, "LC-ωPBE-D3(BJ)": 162.7, "ωB97M-V in C-PCM": 167.3}, "range_over_the_methods_kJ_per_mol": 27.1, "that_range_as_percent_of_ωB97M-V's_barrier": 19, "by_ωB97M-V_it_runs": "from the separate reactants to saddle 2", "its_parts_by_ωB97M-V_kJ_per_mol": {"energy_in_a_vacuum": 133.2, "the_continuum": -30.9, "zero_point_energy": -6.2, "thermal_enthalpy": 0.8, "minus_T_times_entropy": 48.6}, "the_same_rise_by_the_structures'_B3LYP-D4_kJ_per_mol": 163.1}, "rates": [{"celsius": 25, "barrier_by_ωB97M-V_kJ_per_mol": 145.6, "log10_of_the_rate_per_second_with_1_mol_per_L_of_etchant": {"ωB97M-V": -12.7, "PBE0-D3(BJ)": -13.4, "r²SCAN-D4": -11.8, "LC-ωPBE-D3(BJ)": -15.7, "ωB97M-V in C-PCM": -16.5}, "log10_of_the_dilute_rate_constant_from_the_separate_reactants_by_ωB97M-V_L_per_mol_s": -12.7}, {"celsius": 80, "barrier_by_ωB97M-V_kJ_per_mol": 155.1, "log10_of_the_rate_per_second_with_1_mol_per_L_of_etchant": {"ωB97M-V": -10.1, "PBE0-D3(BJ)": -10.6, "r²SCAN-D4": -9.2, "LC-ωPBE-D3(BJ)": -12.6, "ωB97M-V in C-PCM": -13.3}}], "other_minima": [{"point": "intermediate 2", "what": "an adduct", "molecules": "Ge₃H₆F₃⁻ + H₃O⁺ + 2 H₂O", "free_energy_at_25_C_kJ_per_mol": {"ωB97M-V": 32.3, "PBE0-D3(BJ)": 34.9, "r²SCAN-D4": 26.9, "LC-ωPBE-D3(BJ)": 33.7, "ωB97M-V in C-PCM": 36.7}, "energy_without_thermal_terms_by_ωB97M-V_kJ_per_mol": -27.0, "centre": "Ge2", "centre's_charge": 1.01, "centre's_neighbours": [{"atoms": "Ge2–Ge5", "group": "GeH₃, which leaves", "length_ang": 2.444, "bond_order": 0.93, "charge": 0.27}, {"atoms": "Ge2–F1", "group": "F", "length_ang": 1.887, "bond_order": 0.48, "charge": -0.66, "hydrogen_bonds_accepted": 0, "angle_from_the_leaving_atom": 96}, {"atoms": "Ge2–F3", "group": "F", "length_ang": 1.833, "bond_order": 0.56, "charge": -0.58, "hydrogen_bonds_accepted": 1, "angle_from_the_leaving_atom": 111}, {"atoms": "Ge2–Ge4", "group": "GeH₃", "length_ang": 2.441, "bond_order": 0.93, "charge": 0.29, "angle_from_the_leaving_atom": 136}, {"atoms": "Ge2–F6", "group": "F", "length_ang": 2.134, "bond_order": 0.28, "charge": -0.64, "hydrogen_bonds_accepted": 1, "angle_from_the_leaving_atom": 88}]}], "net_reaction": {"about": "That bond's reaction with the neutral reagent, between separate molecules in the continuum with no explicit water, each at 1 mol/L but for water, which is pure. Against eight measured equilibria, ωB97M-V's net reactions are 28 kJ/mol (109%) too favourable for the four in which HF replaces a borate's OH, and 6 (47%) off on average for the rest. Against the NBS tables (Wagman et al., J. Phys. Chem. Ref. Data 11, Suppl. 2, 1982), ωB97M-V in SMD hydrates a lone HF 14 kJ/mol (43%) too weakly, and a water 4 kJ/mol (16%) too strongly, which by itself makes the side with HF too high.", "smiles": "F + [F][Ge]([F])([GeH3])[GeH3] >> [F][Ge]([F])([F])[GeH3] + [GeH4]", "free_energy_at_25_C_kJ_per_mol": {"ωB97M-V": -44.2, "PBE0-D3(BJ)": -29.9, "r²SCAN-D4": -44.1, "LC-ωPBE-D3(BJ)": -38.8, "CCSD(T)": -35.2, "ωB97M-V in C-PCM": -40.9}, "energy_without_thermal_terms_by_ωB97M-V_kJ_per_mol": -35.2}, "other_saddles_or_held_points": {"about": "These are the structures' own B3LYP-D4 energies, with no thermal terms, above the reactants' complex. None is on the paths above.", "list": [{"between": ["the reactants' complex", "intermediate 2"], "is_a_saddle": true, "energy_kJ_per_mol": 4.3, "changing_bonds_ang": ["Ge–F 2.44", "F–H 1.18", "O–H 1.17"]}, {"between": ["the reactants' complex", "an adduct"], "is_a_saddle": true, "energy_kJ_per_mol": 107.1, "changing_bonds_ang": ["Ge–O 1.92", "O–H 2.80"]}, {"between": ["intermediate 2", "intermediate 1"], "is_a_saddle": true, "energy_kJ_per_mol": 146.9, "changing_bonds_ang": ["Ge–Ge 3.56"]}, {"between": ["the products' complex", "intermediate 2"], "is_a_saddle": true, "energy_kJ_per_mol": 148.7, "changing_bonds_ang": ["Ge–Ge 3.58", "O–H 1.05"]}]}, "starts_in_the_search": 8305, "doubts": ["Some of these results are doubtful; see the notes after them."], "series": ["Ge–GeH₃, with F or GeH₃ on the centre, in which what changes is the number of GeH₃ groups on the centre", "Ge(GeH₃)–GeH₃, with H or F on the centre, in which what changes is the number of F groups on the centre", "Ge(GeH₃)–GeH₃, with OH or F on the centre, in which what changes is the number of F groups on the centre", "MF₂ with two M′H₃ groups, one of which leaves, in which what changes is the elements M and M′", "Ge(GeH₃)F₂–GeH₃ with each etchant"], "structures_ang": {"the separate cluster": ["F -1.348 -1.627 0.920", "Ge -0.635 -0.184 0.097", "F -2.189 0.603 -0.383", "Ge 0.339 1.225 1.854", "Ge 0.407 -1.009 -1.967", "H 1.522 0.460 2.466", "H 0.814 2.527 1.192", "H -0.747 1.502 2.905", "H 0.814 0.211 -2.806", "H 1.641 -1.832 -1.566", "H -0.620 -1.877 -2.711"], "the reactants' complex": ["F 2.010 -0.559 0.197", "Ge 0.999 0.219 1.498", "F -0.173 -1.155 1.710", "Ge -0.269 2.026 0.415", "Ge 2.388 0.220 3.522", "F -0.242 0.203 -3.476", "O 0.605 -1.501 -2.009", "O -1.640 -1.865 -0.586", "O -2.632 0.290 -2.030", "H 0.241 3.351 1.000", "H -0.009 1.945 -1.094", "H -1.749 1.805 0.754", "H 2.910 -1.208 3.732", "H 3.536 1.213 3.289", "H 1.492 0.671 4.683", "H 0.166 -0.514 -2.851", "H -0.210 -1.741 -1.481", "H 1.221 -1.136 -1.342", "H -2.088 -1.082 -0.986", "H -1.313 -1.571 0.285", "H -1.864 0.352 -2.635", "H -3.377 0.037 -2.596"], "saddle 1": ["F -4.271 0.160 0.281", "Ge -2.577 -0.390 0.306", "F -2.706 -1.516 1.664", "Ge -1.774 -1.069 -1.923", "Ge 0.684 -1.818 1.174", "F -1.897 1.030 1.148", "O 3.653 1.360 0.426", "O 1.398 0.714 -0.670", "O -0.244 2.664 -0.376", "H -3.045 -1.007 -2.777", "H -0.736 -0.011 -2.278", "H -1.225 -2.478 -1.718", "H 2.151 -2.429 1.296", "H -0.059 -3.197 0.921", "H 0.398 -1.730 2.735", "H 2.284 0.971 -0.233", "H 4.288 0.626 0.376", "H 0.748 1.505 -0.579", "H 3.543 1.528 1.376", "H 1.013 -0.080 -0.116", "H -0.942 2.257 0.174", "H -0.683 2.911 -1.205"], "intermediate 1": ["F -2.585 0.465 0.487", "Ge -1.531 1.537 -0.475", "F -2.766 2.539 -1.249", "Ge 0.279 2.643 0.787", "Ge 2.578 -0.382 -0.719", "F -1.187 0.436 -1.831", "O 0.347 -2.251 0.511", "O -0.865 -0.867 2.357", "O -1.417 -2.347 -1.398", "H 1.069 3.399 -0.277", "H -0.511 3.530 1.749", "H 1.008 1.477 1.447", "H 3.630 0.385 0.191", "H 2.070 0.891 -1.522", "H 3.614 -0.892 -1.814", "H -1.416 -1.426 -1.720", "H 1.140 -1.629 0.112", "H -0.103 -1.714 1.250", "H -0.286 -0.138 2.635", "H -1.594 -0.432 1.877", "H -0.336 -2.339 -0.240", "H -1.140 -2.885 -2.157"], "saddle 2": ["F 2.220 -2.276 -3.207", "Ge 1.300 -1.397 -1.982", "F 1.731 0.273 -2.436", "Ge 1.479 -1.980 0.410", "Ge 0.341 2.082 2.061", "F -0.315 -1.475 -2.738", "O -1.983 -0.693 1.183", "O -0.171 1.971 -1.162", "O -1.909 0.286 -1.245", "H 0.421 -3.067 0.584", "H 1.172 -0.649 1.088", "H 2.923 -2.462 0.544", "H 1.679 1.722 2.850", "H -0.539 0.956 2.799", "H -0.112 3.252 3.050", "H -1.051 1.122 -1.216", "H -1.454 -0.093 1.749", "H -2.871 -0.689 1.576", "H 0.067 2.068 -0.169", "H 0.619 1.586 -1.593", "H -1.967 -0.110 -0.315", "H -1.581 -0.427 -1.829"], "the products' complex": ["F -0.811 1.610 -0.251", "Ge -1.473 0.105 -0.972", "F -2.808 0.064 0.277", "Ge -0.527 -2.145 -0.787", "Ge -0.737 -0.322 3.152", "F -2.603 0.658 -2.233", "O -0.018 0.498 -2.566", "O 2.455 0.515 -1.649", "O 1.781 1.537 0.795", "H -1.268 -2.834 0.360", "H -0.790 -2.800 -2.147", "H 0.965 -1.950 -0.511", "H 0.135 -0.704 1.946", "H 0.088 -0.471 4.445", "H -1.201 1.137 3.012", "H 0.835 1.617 0.566", "H 0.941 0.525 -2.253", "H 3.037 1.142 -2.105", "H 2.325 0.890 -0.741", "H -1.959 -1.253 3.219", "H -0.174 1.336 -3.031", "H 1.805 0.846 1.475"], "intermediate 2": ["F -2.355 -1.241 2.047", "Ge -0.739 -0.414 1.532", "F -1.708 1.037 0.969", "Ge 0.185 -0.063 3.763", "Ge -0.279 -1.918 -0.340", "F 0.931 0.753 0.898", "O 0.957 1.596 -1.384", "O 2.033 -0.181 -2.952", "O -1.602 1.825 -1.631", "H 1.605 -0.654 3.804", "H 0.249 1.452 4.027", "H -0.695 -0.745 4.827", "H 1.239 -2.059 -0.547", "H -0.897 -3.298 -0.050", "H -0.918 -1.323 -1.608", "H 0.987 1.225 -0.401", "H -0.037 1.691 -1.597", "H 1.352 0.896 -2.004", "H 1.864 -1.068 -2.591", "H 1.627 -0.191 -3.835", "H -2.002 1.158 -2.211", "H -1.797 1.523 -0.716"]}, "notes_on_the_results": {"doubts": ["For saddle 1: the surface is so flat that the vibrations don't confirm it as a saddle."]}, "run_times": ["search by a learned potential (OrbMol-v2) plus a model of solvation, 3 runs (11 to 22 atoms): 63 to 1,697 s each on 16 vCPUs (AMD EPYC, Intel Xeon).", "convergence of saddles, with the descents to their ends, by B3LYP-D4 in C-PCM water, in PySCF, 10 runs (22 atoms): 132 to 1,391 s each on 8 vCPUs (AMD EPYC, Intel Xeon).", "relaxation of the lowest candidates by B3LYP-D4 in C-PCM water, in PySCF, 5 runs (22 atoms): 69 to 564 s each on 8 vCPUs (AMD EPYC).", "vibrations by B3LYP-D4 in C-PCM water, in PySCF, 7 runs (11 to 22 atoms): 109 to 1,181 s each on 16 vCPUs (AMD EPYC).", "def2-TZVPD single points in PySCF, in four functionals in SMD water, and in ωB97M-V also in C-PCM and a vacuum, 14 runs (2 to 22 atoms): 11 to 1,067 s each on 4 vCPUs (AMD EPYC).", "relaxation of the lowest candidates by B3LYP-D4 in C-PCM water, in PySCF, 5 runs (2 to 11 atoms): 12 to 253 s each on 4 vCPUs (AMD EPYC).", "vibrations by B3LYP-D4 in C-PCM water, in PySCF, 4 runs (2 to 11 atoms): 7 to 146 s each on 4 vCPUs (AMD EPYC).", "search by a learned potential (OrbMol-v2) plus a model of solvation, 3 runs (2 to 8 atoms): 11 to 23 s each on 4 vCPUs (AMD EPYC)."]}